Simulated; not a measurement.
{"material": "amorphous Si₀.₆Hf₀.₄O₂ on monolayer WS₂", "family": "amorphous insulators on monolayer channels", "design": {"channel": "WS2", "host": "Si", "guest": "Hf", "share": 0.4, "nitrogen": 0}, "what": "one cell of amorphous Si₀.₆Hf₀.₄O₂", "formula": "Hf14O70Si21", "method": "Quenched from the melt with the learned potential PET-MAD, which also gave the vibrations, and relaxed with its cell in r²SCAN (our DFT code). The gap with vibrations is from one snapshot, so its difference from the gap at rest is noisy. A gap is at Γ. It passes over one filled level for every 20 anions, and up to as many empty ones that are spread over fewer than ten atoms. The optical permittivity is from r²SCAN in VASP.", "check_against_measurements": {"summary": "This method failed its check, against 20 barriers for holes by photoemission on MoS₂ and WS₂ of one or more layers. A change of insulator was 1.31 eV off (root mean square), where 0.5 was allowed and predicting no change gives 1.28. The values were 1.0 eV off, and the worst, one each of TiO₂ and ZnO, 2.5 eV. Three changes of channel on silica were 0.95 eV off, against 0.57. Six conduction edges by internal photoemission were from 0.4 eV too low to 1.4 eV too high. These figures are from before hydrogen was tethered to the anions in the melt. The channel's gap, which the barrier for electrons subtracts, is unchecked, as are the density, the permittivity and the bonds.", "properties": {}}, "caveats": ["By our own rule, a cell is partly crystallised if its cations' strongest Bragg peak is over half a perfect crystal's. Glassy ones have 0.15 to 0.4 of it, and some lie between.", "The hybrid's gaps of these glasses can miss those of real films by about 2 eV either way. Silica's is 9.9 eV against a measured 8.9 (Afanas'ev and Stesmans, 2000)."], "quench_ps": 13.8, "partly_crystallised": false, "density_g_cm3": 4.577, "optical_permittivity_zz": 2.657, "gap_ev": {"r2scan": 5.285, "hse06": 6.443, "dielectric_dependent_pbe0": 8.482, "dielectric_dependent_pbe0_with_vibrations": 8.286}, "cations": {"Hf": {"anions_around": 6.143, "median_bond_angstrom": 2.108}, "Si": {"anions_around": 4.0, "median_bond_angstrom": 1.621}}, "largest_force_left_ev_angstrom": 0.045, "structure_from_learned_potential": {"lattice_angstrom": [[11.727, 0.0, 0.0], [0.0, 11.727, 0.0], [0.0, 0.0, 11.727]], "sites_fractional": [["Hf", 0.4361, 0.7466, 0.7805], ["O", 0.1493, 0.8103, 0.8807], ["O", 0.5558, 0.3013, 0.6547], ["Hf", 0.9918, 0.1782, 0.3974], ["O", 0.5598, 0.6737, 0.8649], ["O", 0.365, 0.3172, 0.9357], ["O", 0.9251, 0.6559, 0.2734], ["O", 0.8966, 0.2461, 0.2775], ["O", 0.4816, 0.9663, 0.1311], ["O", 0.9411, 0.5299, 0.9082], ["O", 0.2174, 0.1637, 0.0411], ["O", 0.4217, 0.7501, 0.2159], ["O", 0.3193, 0.3198, 0.258], ["O", 0.9495, 0.1082, 0.7961], ["Si", 0.4598, 0.2245, 0.9653], ["Hf", 0.6037, 0.697, 0.5067], ["Si", 0.4708, 0.6388, 0.2766], ["O", 0.9641, 0.5085, 0.4496], ["Hf", 0.7738, 0.6022, 0.2274], ["Si", 0.781, 0.3144, 0.247], ["O", 0.1009, 0.0024, 0.6818], ["Hf", 0.8236, 0.9358, 0.472], ["Si", 0.4344, 0.0351, 0.7781], ["O", 0.3402, 0.392, 0.678], ["O", 0.9084, 0.3156, 0.7562], ["O", 0.773, 0.0806, 0.4044], ["O", 0.9446, 0.2072, 0.5573], ["Si", 0.7013, 0.2186, 0.0126], ["O", 0.4276, 0.113, 0.8897], ["O", 0.1045, 0.1025, 0.2732], ["O", 0.3241, 0.0422, 0.6946], ["O", 0.8635, 0.8566, 0.328], ["Si", 0.61, 0.1714, 0.6342], ["Hf", 0.1555, 0.9612, 0.3769], ["O", 0.8782, 0.9639, 0.6287], ["Si", 0.8484, 0.2586, 0.6373], ["O", 0.1938, 0.5018, 0.2996], ["O", 0.7861, 0.6847, 0.8579], ["O", 0.794, 0.6085, 0.065], ["Si", 0.2893, 0.449, 0.2169], ["Hf", 0.0077, 0.4932, 0.7598], ["O", 0.2552, 0.7803, 0.6747], ["Hf", 0.2002, 0.3213, 0.9793], ["Si", 0.8727, 0.6399, 0.9565], ["Si", 0.5483, 0.0845, 0.1454], ["Si", 0.6737, 0.6266, 0.8066], ["O", 0.0844, 0.8055, 0.3625], ["Si", 0.4455, 0.3681, 0.5908], ["O", 0.9962, 0.0086, 0.4338], ["O", 0.3909, 0.2926, 0.4905], ["Si", 0.2037, 0.0859, 0.6443], ["Si", 0.0246, 0.8486, 0.9275], ["Hf", 0.1344, 0.0462, 0.1142], ["Si", 0.2095, 0.3526, 0.7003], ["O", 0.737, 0.3011, 0.1168], ["O", 0.451, 0.6638, 0.4148], ["O", 0.9595, 0.7427, 0.9874], ["O", 0.9175, 0.7217, 0.4908], ["O", 0.8824, 0.5501, 0.6526], ["O", 0.4484, 0.9056, 0.8184], ["O", 0.7967, 0.4478, 0.266], ["O", 0.7417, 0.578, 0.4835], ["O", 0.0373, 0.9538, 0.0158], ["O", 0.0298, 0.265, 0.9482], ["O", 0.7827, 0.357, 0.5692], ["O", 0.4661, 0.1871, 0.1004], ["O", 0.3, 0.8591, 0.4118], ["O", 0.3285, 0.0612, 0.3221], ["Si", 0.8792, 0.5903, 0.5196], ["O", 0.5451, 0.0757, 0.7054], ["O", 0.6815, 0.2737, 0.3352], ["O", 0.1146, 0.4156, 0.6207], ["O", 0.5757, 0.0877, 0.2826], ["O", 0.1926, 0.2161, 0.6919], ["O", 0.4656, 0.738, 0.6113], ["O", 0.2305, 0.4386, 0.0922], ["O", 0.1301, 0.2909, 0.4123], ["O", 0.5921, 0.2637, 0.9392], ["O", 0.6813, 0.4879, 0.7971], ["O", 0.8091, 0.2069, 0.9304], ["O", 0.6114, 0.6372, 0.2793], ["O", 0.6622, 0.6523, 0.6672], ["O", 0.307, 0.6612, 0.8428], ["Hf", 0.314, 0.7275, 0.5187], ["Si", 0.6544, 0.1467, 0.3796], ["O", 0.216, 0.9198, 0.1928], ["O", 0.6767, 0.8402, 0.4853], ["O", 0.5184, 0.4836, 0.5628], ["O", 0.9545, 0.8879, 0.8164], ["Hf", 0.2879, 0.2139, 0.3808], ["O", 0.6656, 0.0962, 0.0711], ["Si", 0.1946, 0.7193, 0.7865], ["Hf", 0.1246, 0.4692, 0.4477], ["Si", 0.9297, 0.2232, 0.8677], ["Hf", 0.3755, 0.9084, 0.2463], ["O", 0.2052, 0.0863, 0.5044], ["O", 0.7431, 0.1728, 0.6716], ["O", 0.4077, 0.5255, 0.2287], ["O", 0.1618, 0.3999, 0.8225], ["Hf", 0.678, 0.4693, 0.6306], ["O", 0.2207, 0.5943, 0.5091], ["O", 0.0951, 0.6331, 0.7495], ["Si", 0.9561, 0.7596, 0.3565], ["Si", 0.9688, 0.991, 0.7266], ["O", 0.5878, 0.1459, 0.5003]]}, "structure_after_r2scan": {"lattice_angstrom": [[11.566, -0.511, -0.223], [-0.511, 11.696, -0.19], [-0.223, -0.19, 11.317]], "sites_fractional": [["Hf", 0.4311, 0.7497, 0.7956], ["O", 0.154, 0.8165, 0.8853], ["O", 0.5667, 0.2945, 0.6357], ["Hf", 0.9795, 0.1664, 0.3518], ["O", 0.5521, 0.6775, 0.8807], ["O", 0.37, 0.3428, 0.9172], ["O", 0.9783, 0.598, 0.3619], ["O", 0.8724, 0.2316, 0.2433], ["O", 0.3926, 0.9996, 0.0933], ["O", 0.9405, 0.5389, 0.9485], ["O", 0.2042, 0.1971, 0.0305], ["O", 0.4698, 0.785, 0.226], ["O", 0.3147, 0.3493, 0.2483], ["O", 0.9605, 0.1125, 0.7978], ["Si", 0.4517, 0.2446, 0.943], ["Hf", 0.5949, 0.6779, 0.5218], ["Si", 0.4837, 0.6605, 0.2804], ["O", 0.9879, 0.4805, 0.5573], ["Hf", 0.7947, 0.6017, 0.2969], ["Si", 0.7631, 0.3071, 0.2341], ["O", 0.0974, 0.003, 0.674], ["Hf", 0.8224, 0.9205, 0.4606], ["Si", 0.4252, 0.0351, 0.7713], ["O", 0.3728, 0.3915, 0.6788], ["O", 0.8975, 0.3086, 0.7329], ["O", 0.7491, 0.0442, 0.3726], ["O", 0.9338, 0.205, 0.5173], ["Si", 0.6863, 0.2159, 0.9896], ["O", 0.3986, 0.1262, 0.8741], ["O", 0.1089, 0.0971, 0.2526], ["O", 0.3211, 0.0294, 0.671], ["O", 0.8761, 0.7757, 0.3691], ["Si", 0.6032, 0.1607, 0.6135], ["Hf", 0.1568, 0.965, 0.3693], ["O", 0.8742, 0.9586, 0.6237], ["Si", 0.8424, 0.2564, 0.6001], ["O", 0.1965, 0.5268, 0.2883], ["O", 0.7741, 0.6742, 0.9102], ["O", 0.828, 0.6287, 0.1328], ["Si", 0.2876, 0.4753, 0.2036], ["Hf", 0.9965, 0.4786, 0.8002], ["O", 0.2542, 0.7764, 0.6858], ["Hf", 0.2032, 0.3414, 0.9531], ["Si", 0.8786, 0.6481, 0.0021], ["Si", 0.5073, 0.0908, 0.1123], ["Si", 0.6627, 0.6208, 0.8323], ["O", 0.1149, 0.8018, 0.4253], ["Si", 0.4602, 0.3663, 0.5755], ["O", 0.9821, 0.9915, 0.3968], ["O", 0.4016, 0.2878, 0.4702], ["Si", 0.2047, 0.0893, 0.637], ["Si", 0.0383, 0.8607, 0.9392], ["Hf", 0.2089, 0.0553, 0.1145], ["Si", 0.2339, 0.3515, 0.672], ["O", 0.7186, 0.3072, 0.0973], ["O", 0.4371, 0.6731, 0.4155], ["O", 0.9689, 0.7625, 0.012], ["O", 0.9634, 0.7063, 0.5662], ["O", 0.8571, 0.5407, 0.708], ["O", 0.4439, 0.9148, 0.8279], ["O", 0.7864, 0.4364, 0.2836], ["O", 0.7713, 0.5787, 0.5018], ["O", 0.082, 0.9715, 0.0214], ["O", 0.0158, 0.3193, 0.9174], ["O", 0.7741, 0.3568, 0.5492], ["O", 0.4611, 0.2146, 0.0856], ["O", 0.3241, 0.8926, 0.4245], ["O", 0.3166, 0.0912, 0.2944], ["Si", 0.8992, 0.5779, 0.5766], ["O", 0.5418, 0.0782, 0.7053], ["O", 0.662, 0.2414, 0.3105], ["O", 0.1939, 0.3682, 0.5378], ["O", 0.5431, 0.0514, 0.2514], ["O", 0.2108, 0.2149, 0.7023], ["O", 0.4601, 0.73, 0.623], ["O", 0.2281, 0.4621, 0.071], ["O", 0.0977, 0.3007, 0.3518], ["O", 0.5867, 0.264, 0.9055], ["O", 0.6557, 0.4812, 0.8176], ["O", 0.8012, 0.199, 0.9177], ["O", 0.6203, 0.6366, 0.3181], ["O", 0.6648, 0.6472, 0.6878], ["O", 0.2991, 0.6617, 0.8618], ["Hf", 0.3043, 0.7421, 0.5199], ["Si", 0.6361, 0.1141, 0.3561], ["O", 0.2189, 0.8998, 0.2146], ["O", 0.6765, 0.8234, 0.4915], ["O", 0.5396, 0.4846, 0.5479], ["O", 0.957, 0.8939, 0.8273], ["Hf", 0.2646, 0.2393, 0.3648], ["O", 0.6287, 0.093, 0.0422], ["Si", 0.1893, 0.7153, 0.7979], ["Hf", 0.1102, 0.4754, 0.4292], ["Si", 0.9197, 0.2285, 0.8511], ["Hf", 0.3877, 0.9223, 0.2646], ["O", 0.1951, 0.1029, 0.4932], ["O", 0.7413, 0.1586, 0.6367], ["O", 0.4111, 0.5574, 0.2056], ["O", 0.1663, 0.4116, 0.7781], ["Hf", 0.6893, 0.4632, 0.6482], ["O", 0.2088, 0.6017, 0.5118], ["O", 0.0825, 0.6228, 0.7669], ["Si", 0.9937, 0.7252, 0.4275], ["Si", 0.9693, 0.9899, 0.729], ["O", 0.5681, 0.1157, 0.4784]]}, "run_times": ["r²SCAN and HSE06 on the channel in our DFT code, 2 runs (3 to 12 atoms): 22 to 28 s each on 16 vCPUs (AMD EPYC, Intel Xeon).", "melt, quench and vibrations of the glass with PET-MAD, 6 runs (105 atoms): 2,410 to 2,754 s each on 4 vCPUs (AMD EPYC).", "r²SCAN relaxation of the glass in our DFT code, 6 runs (105 atoms): 123 to 707 s each on 16 vCPUs (AMD EPYC, Intel Xeon).", "levels of the glass in our DFT code, once with HSE06 and twice with dielectric-dependent PBE0, 6 runs (105 atoms): 325 to 522 s each on 16 vCPUs (AMD EPYC).", "melt and quench of the film with PET-MAD, 16 runs (132 atoms): 745 to 2,670 s each on 4 vCPUs (AMD EPYC, Intel Xeon).", "relaxation of the sheet on the film with PET-MAD and D3, 16 runs (168 atoms): 366 to 956 s each on 4 vCPUs (AMD EPYC, Intel Xeon).", "r²SCAN+rVV10 relaxation of the stack in our DFT code, 16 runs (168 atoms): 78 to 329 s each on 16 vCPUs (AMD EPYC, Intel Xeon)."]}